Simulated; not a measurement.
{"formula": "MgSiAs2", "space_group": "I-42d", "property": "point defect", "of": {"defect": "Al on Mg's site"}, "method": {"name": "r²SCAN supercell at one k-point, searched from several starting structures in PBEsol, corrected for its size, and set against HSE06's band edges", "program": "VASP 6.6.1, with our DFT code for the band edges and the permittivity, and pydefect 0.10.1 for the correction", "known_error": "Twenty donors' levels were 0.15 eV from measured ones on average, but the seven deeper than 0.1 eV were 0.4 off and the worst 1.4; formation energies were 0.5 eV off for Schottky and Frenkel pairs, nearly all in halides, and a like calculation of neutral oxygen vacancies was 0.8 eV off."}, "notes": ["Charges from +1 to −1 were calculated, in a supercell of 48 atoms whose images lie 10.8 Å apart. There, at one k-point, VASP relaxed seven defect structures with PBEsol, and then, with r²SCAN, the best at each charge that the defect held. A relaxation stops, often at its first step in the second functional, once it is predicted to gain under 4 meV more in the first or 8 meV in the second, and that gain is counted. One that runs out of steps may have up to 50 meV left. The size correction (after Kumagai and Oba) uses a static permittivity of 10.7 to 11.0 by axis.", "A DX centre isn't ruled out, since the search has missed that deep state of charge −1 in other such donors. Only the nearest neighbours are listed, so longer bonds may be left out.", "The remaining notes are on the crystal's structure and ground state.", "The gap in r²SCAN is typically 20 to 30% too narrow, by our tests."], "caution": "Some of these results are doubtful; see the notes after them.", "structure": {"cell": {"a": 5.917, "c": 10.686}, "sites": [["Mg", "4a", 0, 0, 0], ["Si", "4b", 0, 0, 0.5], ["As", "8d", 0.2865, 0.25, 0.125]], "relaxed_in": "r²SCAN", "starting_structure": "a calculated one from the Materials Project"}, "values": {"host_band_gap_eV": 1.81, "stable_charges": [1, 0], "further_charges_may_be_stable": true, "transition_levels": [{"charges": "+1/0", "above_valence_band_eV": 1.77, "below_conduction_band_eV": 0.04, "kind": "shallow donor"}], "formation_energy_with_fermi_level_at_valence_band_top_eV": {"+1": -0.41, "0": 1.36}, "formation_energy_with_fermi_level_in_mid_gap_eV": 0.5, "growth_for_these_energies": {"favours_the_defect": "most", "chemical_potentials_from_elements_at_0_K_eV": {"Al": -1.16, "Mg": -1.35}, "in_equilibrium_with": ["solid SiAs (structure by analogy)", "solid AlAs from the Materials Project"]}}, "ground_state": {"method": "r²SCAN", "program": "our DFT code", "energy_above_hull_meV_per_atom": 0, "magnetic_order": "none"}, "notes_on_the_results": {"notes": ["Aligned by the mean electrostatic potential, HSE06's valence-band top lies 0.22 eV below r²SCAN's, and its conduction-band bottom 0.07 eV above r²SCAN's, whose gap is 1.52 eV with the supercell's settings. Unless it is said below, a deep level stays put while those edges move, so its depth changes by that edge's shift.", "The level (+1/0) is shallow: no deeper state of its electron was found by a search that began in PBEsol, and a hydrogen-like model with a calculated band mass of 0.35 free-electron masses binds it by roughly 0.041 eV.", "At a charge of +1, it has 4 As at 2.53 Å, where Mg had 4 As at 2.62 Å.", "With the Fermi level at the valence-band top, the formation energy is 3.69 eV at a charge of −1. By these runs that charge is never stable, and in a larger cell the defect may not keep it.", "With the Fermi level less than 0.41 eV above the valence-band top its energy is below zero, so it would form until it had pushed the Fermi level back."]}, "run_times": {"this_property": ["Our DFT code, r²SCAN single point (8 atoms, 75 k-points): 7 s on 4 vCPUs (Intel Xeon).", "Our DFT code, HSE06 single point with band energies (8 atoms, 75 k-points, bands at 3 k-points): 53 s on 16 vCPUs (Intel Xeon).", "Our DFT code, r²SCAN single point with band energies (8 atoms, 5×5×5 k-mesh, bands at 4 k-points): 11 s on 4 vCPUs (Intel Xeon).", "Our DFT code, r²SCAN DFPT Γ-point phonons, permittivity and Born charges with their ground state (8 atoms, 75 k-points, 144-point k-mesh for the field's response in a reduced basis): 3.8 min on 16 vCPUs (Intel Xeon).", "pydefect, finite-size charge corrections, 7 runs: 3 s each on 4 vCPUs (AMD EPYC), summing to 21 s.", "Its runs, timed or not, include those on the perfect crystal, and any on an element, but not those behind its hull of competing phases."]}}